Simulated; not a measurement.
{"formula": "Si3N4", "crystal": "β-Si3N4", "space_group": "P6_3/m", "property": "how much a point defect lowers the lattice thermal conductivity", "of": {"defect": "Pt between the atoms", "charge": 0, "unpaired_electrons": 0, "masses_amu": {"Pt": 195.1}, "1e20_per_cm3_as_percent_of_the_atoms": 0.1}, "series": ["Defects between the atoms in β-Si3N4, at a charge of 0, as scatterers of heat", "Pt between the atoms in β-Si3N4, at each charge, as a scatterer of heat", "Pt between the atoms in different crystals, at a charge of 0, as a scatterer of heat"], "method": {"programs": "VASP 6.6.1 for the forces, phono3py 4.13 for three-phonon scattering and the Boltzmann equation, FourPhonon 1.3 for four-phonon scattering, and our own scripts for the sum over the three lowest branches, isotope scattering (by Tamura's formula), relaxations, force constants and T-matrix", "steps": ["The defect's spin and starting structure were taken from a separate search of ours in VASP, among several structures. By that search's energies in r²SCAN, set against HSE06's band edges, this is its stable charge for Fermi levels from 1.89 to 4.01 eV above the valence-band top, in a gap of 5.77 eV.", "It was relaxed in r²SCAN in supercells of 84 and 210 sites, and from r²SCAN's structure in HSE06 and in PBEsol in 84, each at that method's own lattice constants. Its distances and stretching constants are given for the large supercell in r²SCAN, and for the small one in the other two.", "In each of those, force constants were calculated for the guest and its first neighbours, and for any far-moved or spin-bearing atoms and their neighbours, by moves of ±0.02 Å, with symmetry used for equivalent atoms. In r²SCAN's small supercell that was done for the nearest 19 atoms, out to about the second neighbours, and every method takes the outer ones' part from there. HSE06 and PBEsol take the change from the small supercell to the large one from r²SCAN. Further out, to about 9 Å, the change in the force constants comes from the defect's strain and the pure crystal's third-order constants.", "Each phonon's rate of scattering is the T-matrix's, which holds to all orders for one defect in an endless crystal (after Mingo and others, 2010). It's averaged over the defect's orientations, multiplied by the concentration, and added to the phonon's other rates. A rate that is given for a frequency is a weighted mean over the phonons within about 12% of it, each scaled to it as the fourth power (or within about 20% and as the square, for the pure crystal's). So near a sharp resonance it can be far from the rate at that very frequency. Mass and bonds interfere, so their separate parts don't add up to the whole. A resonance here is a frequency at which one scattering channel's phase shift rises through an odd multiple of π/2, where that channel scatters as strongly as it can. It may be sharp or very broad, and is counted only if the shift goes on by at least 0.1π before it falls back. The shifts are found with the crystal's spectrum smoothed over about 0.2% of its highest frequency, so a resonance that needs a sharper feature of that spectrum, such as a flat band's edge, isn't counted. In 200 tests on coarser grids of frequencies and wavevectors, 96% gave the same result within 3%. In the others the lowest resonance moved by up to 60%, or was found on only one grid.", "The pure crystal was relaxed in each method, at 0 K and with no thermal expansion. HSE06's was relaxed in r²SCAN with the hybrid's change in the forces and stress added, as found in a supercell of 84 atoms.", "Its harmonic force constants come from moving each atom by ±0.02 Å, in r²SCAN in a supercell of 210 atoms. HSE06's and PBEsol's are those, plus the method's own difference from r²SCAN in 84 atoms. Each supercell has one k-point, away from Γ, and a cutoff of 420 eV. The dipoles' long-range part has VASP's Born charges in PBEsol, and the electronic permittivity in r²SCAN from our DFT code. It's multiplied by 1.01 in HSE06 and 0.93 in PBEsol, as fitted to their distant force constants.", "Its third- and fourth-order constants were fitted to the forces in small, randomly shaken supercells, in r²SCAN and in PBEsol. HSE06 has no fit of its own. It takes r²SCAN's, with the third order multiplied by 1.01, the ratio of the two methods' cubic forces in one shaken supercell.", "The conductivity is the lattice's alone, with three-phonon, four-phonon and natural isotope scattering, and is a mean over directions unless one is named. Relaxation times were summed over a mesh of 1,701 wavevectors, except in the three lowest branches, which our own script summed over 6,000 distinct ones that crowd towards Γ. There the three- and four-phonon rates are interpolated, with the three-phonon ones near Γ calculated on meshes two and four times as fine. For longer waves than were calculated, both are taken to fall as the square of the frequency. What the full solution of the Boltzmann equation adds to the relaxation times' result was taken from a mesh of 275 wavevectors, and the tunnelling between branches was added."], "known_error": "This method missed our pass mark against measurements at 300 K. For 11 impurities that give few free carriers, r²SCAN's added thermal resistivity is typically off by a factor of 1.6, either way, where the mark was 1.5. The worst three are off by 2.5 to 3, and the conductivity itself typically by 22%. Of 21 pairs of their samples that differ clearly, 15 are in the right order. A twelfth impurity gave no result. No interstitial is in that check. The change in the force constants is cut off beyond the nearest atoms, in every method alike. Against r²SCAN's own forces for a frozen sound wave, on ten dopants, that put the bonds' part of the scattering off by about 10% in the middle of the acoustic band, and by a typical factor of 1.5 (2.7 at worst) at the lowest frequencies tested, either way. Against published calculations of 12 defects, r²SCAN's added resistivity is within 40% for nine. For three shallow dopants it's about two to four times smaller than theirs, which we haven't explained."}, "results": {"r²SCAN": {"mean_conductivity_at_300_K_W_per_m_K": {"pure": 208, "1e17 per cm³": 207, "1e18 per cm³": 201, "1e19 per cm³": 178, "1e20 per cm³": 106, "1e21 per cm³": 31.2}, "defects_per_cm3_that_lower_it_by": {"a tenth": 5.5e+18, "half": 1.1e+20}, "with_1e20_defects_per_cm3": {"fall_at_300_K_percent": 49, "added_thermal_resistivity_at_300_K_m_K_per_kW": 4.6, "conductivity_at_300_K_with_part_of_the_scattering_W_per_m_K": {"the change of the bonds alone, as if the guest had no mass": 132}, "other_conductivities_W_per_m_K": {"across c, at 300 K": {"pure": 143, "with_defects": 72.4}, "along c, at 300 K": {"pure": 337, "with_defects": 175}, "at 200 K": {"pure": 395, "with_defects": 143}, "at 400 K": {"pure": 137, "with_defects": 83.1}, "at 600 K": {"pure": 80.8, "with_defects": 57.4}, "with boundaries that limit free paths to 20 nm, at 300 K": {"pure": 25.1, "with_defects": 20.7}, "with boundaries that limit free paths to 100 nm, at 300 K": {"pure": 66.8, "with_defects": 45.8}, "with boundaries that limit free paths to 1000 nm, at 300 K": {"pure": 143, "with_defects": 79.7}}, "below_which_half_of_the_heat_is_carried_by_relaxation_times_at_300_K": {"frequency_THz": {"pure": 5.0}, "free_path_nm": {"pure": 260}}, "mean_scattering_rates_of_phonons_at_300_K_per_ns": {"2 THz": {"by_the_defects": 93, "by_their_bonds_alone": 0.21, "in_the_pure_crystal": 5.8}, "3 THz": {"by_the_defects": 14, "by_their_bonds_alone": 3.3, "in_the_pure_crystal": 13}, "4 THz": {"by_the_defects": 13, "by_their_bonds_alone": 8.1, "in_the_pure_crystal": 17}, "6 THz": {"by_the_defects": 39, "by_their_bonds_alone": 90, "in_the_pure_crystal": 37}, "8 THz": {"by_the_defects": 99, "by_their_bonds_alone": 80, "in_the_pure_crystal": 52}, "12 THz": {"by_the_defects": 78, "by_their_bonds_alone": 96, "in_the_pure_crystal": 86}}}, "lowest_resonance": {"frequency_THz": 1.4}, "the_guest's_neighbours": [{"to": "3 N", "distance_Å": 2.38, "stretching_constant_eV_per_Å2": 1.6}], "principal_stiffnesses_against_moving_that_atom_alone_eV_per_Å2": {"Pt": [4.9, 5.9, 5.9]}}, "HSE06": {"mean_conductivity_at_300_K_W_per_m_K": {"pure": 207, "1e17 per cm³": 206, "1e18 per cm³": 200, "1e19 per cm³": 178, "1e20 per cm³": 109, "1e21 per cm³": 32.5}, "defects_per_cm3_that_lower_it_by": {"a tenth": 5.5e+18, "half": 1.1e+20}, "with_1e20_defects_per_cm3": {"fall_at_300_K_percent": 48, "added_thermal_resistivity_at_300_K_m_K_per_kW": 4.4, "conductivity_at_300_K_with_part_of_the_scattering_W_per_m_K": {"the change of the bonds alone, as if the guest had no mass": 140}, "other_conductivities_W_per_m_K": {"across c, at 300 K": {"pure": 143, "with_defects": 73.5}, "along c, at 300 K": {"pure": 336, "with_defects": 179}, "at 200 K": {"pure": 391, "with_defects": 146}, "at 400 K": {"pure": 137, "with_defects": 84.7}, "at 600 K": {"pure": 81.0, "with_defects": 58.3}, "with boundaries that limit free paths to 20 nm, at 300 K": {"pure": 25.3, "with_defects": 21.1}, "with boundaries that limit free paths to 100 nm, at 300 K": {"pure": 67.2, "with_defects": 46.8}, "with boundaries that limit free paths to 1000 nm, at 300 K": {"pure": 143, "with_defects": 81.1}}, "below_which_half_of_the_heat_is_carried_by_relaxation_times_at_300_K": {"frequency_THz": {"pure": 5.0}, "free_path_nm": {"pure": 260}}, "mean_scattering_rates_of_phonons_at_300_K_per_ns": {"2 THz": {"by_the_defects": 210, "by_their_bonds_alone": 0.096, "in_the_pure_crystal": 6.0}, "3 THz": {"by_the_defects": 16, "by_their_bonds_alone": 3.5, "in_the_pure_crystal": 13}, "4 THz": {"by_the_defects": 12, "by_their_bonds_alone": 5.1, "in_the_pure_crystal": 17}, "6 THz": {"by_the_defects": 36, "by_their_bonds_alone": 89, "in_the_pure_crystal": 37}, "8 THz": {"by_the_defects": 95, "by_their_bonds_alone": 92, "in_the_pure_crystal": 53}, "12 THz": {"by_the_defects": 75, "by_their_bonds_alone": 98, "in_the_pure_crystal": 86}}}, "lowest_resonance": {"frequency_THz": 1.8}, "the_guest's_neighbours": [{"to": "3 N", "distance_Å": 2.37, "stretching_constant_eV_per_Å2": 1.6}], "principal_stiffnesses_against_moving_that_atom_alone_eV_per_Å2": {"Pt": [4.7, 6.2, 6.2]}}, "PBEsol": {"mean_conductivity_at_300_K_W_per_m_K": {"pure": 165, "1e17 per cm³": 164, "1e18 per cm³": 159, "1e19 per cm³": 141, "1e20 per cm³": 84.5, "1e21 per cm³": 25.4}, "defects_per_cm3_that_lower_it_by": {"a tenth": 5.5e+18, "half": 1.1e+20}, "with_1e20_defects_per_cm3": {"fall_at_300_K_percent": 49, "added_thermal_resistivity_at_300_K_m_K_per_kW": 5.8, "conductivity_at_300_K_with_part_of_the_scattering_W_per_m_K": {"the change of the bonds alone, as if the guest had no mass": 105}, "other_conductivities_W_per_m_K": {"across c, at 300 K": {"pure": 113, "with_defects": 57.6}, "along c, at 300 K": {"pure": 267, "with_defects": 138}, "at 200 K": {"pure": 306, "with_defects": 112}, "at 400 K": {"pure": 110, "with_defects": 66.5}, "at 600 K": {"pure": 65.5, "with_defects": 46.3}, "with boundaries that limit free paths to 20 nm, at 300 K": {"pure": 23.3, "with_defects": 18.9}, "with boundaries that limit free paths to 100 nm, at 300 K": {"pure": 59.0, "with_defects": 39.8}, "with boundaries that limit free paths to 1000 nm, at 300 K": {"pure": 118, "with_defects": 64.9}}, "below_which_half_of_the_heat_is_carried_by_relaxation_times_at_300_K": {"frequency_THz": {"pure": 4.9}, "free_path_nm": {"pure": 210}}, "mean_scattering_rates_of_phonons_at_300_K_per_ns": {"2 THz": {"by_the_defects": 110, "by_their_bonds_alone": 0.29, "in_the_pure_crystal": 7.8}, "3 THz": {"by_the_defects": 17, "by_their_bonds_alone": 4.5, "in_the_pure_crystal": 17}, "4 THz": {"by_the_defects": 17, "by_their_bonds_alone": 12, "in_the_pure_crystal": 21}, "6 THz": {"by_the_defects": 64, "by_their_bonds_alone": 96, "in_the_pure_crystal": 45}, "8 THz": {"by_the_defects": 99, "by_their_bonds_alone": 92, "in_the_pure_crystal": 66}, "12 THz": {"by_the_defects": 85, "by_their_bonds_alone": 110, "in_the_pure_crystal": 110}}}, "lowest_resonance": {"frequency_THz": 1.5}, "the_guest's_neighbours": [{"to": "3 N", "distance_Å": 2.36, "stretching_constant_eV_per_Å2": 1.5}], "principal_stiffnesses_against_moving_that_atom_alone_eV_per_Å2": {"Pt": [4.9, 5.8, 5.8]}}}, "agreement": "At 300 K, 1e20 of these defects per cm³ lower the mean conductivity by 49% in r²SCAN, 48% in HSE06 and 49% in PBEsol. So the methods roughly agree on the added resistivity, whose largest value is 1.31 times the smallest. The lowest resonance is at 1.4 THz in r²SCAN, 1.8 THz in HSE06 and 1.5 THz in PBEsol.", "structure": {"host": {"cell_in_Å": {"r²SCAN": {"a": 7.605, "c": 2.906}, "HSE06": {"a": 7.598, "c": 2.902}, "PBEsol": {"a": 7.626, "c": 2.911}}, "sites_in_r²SCAN": [["Si", "6h", 0.1754, 0.406, 0.25], ["N", "2c", 0.3333, 0.6667, 0.25], ["N", "6h", 0.3303, 0.299, 0.25]], "starting_structure": "a measured one from the Crystallography Open Database"}, "the_guest's_place_in_r²SCAN_as_fractions_of_the_cell": [0.0, 0.999, 0.75], "nearby_atoms_in_r²SCAN_in_Å_from_the_guest_with_x_along_a_and_y_in_the_plane_of_a_and_b": [["Pt", 0.0, 0.0, 0.0], ["N", 2.37, -0.21, 0.0], ["N", -1.37, -1.94, 0.0], ["N", -1.0, 2.17, 0.0], ["Si", 0.24, -2.65, 0.0], ["Si", 2.18, 1.55, 0.0], ["Si", -2.43, 1.13, 0.0], ["N", 1.42, 2.07, 1.48], ["N", -2.5, 0.21, 1.48], ["N", 1.07, -2.26, 1.48], ["N", 1.42, 2.07, -1.48], ["N", -2.5, 0.21, -1.48], ["N", 1.07, -2.26, -1.48], ["Si", 2.42, -1.16, 1.48], ["Si", -2.22, -1.51, 1.48], ["Si", 2.42, -1.16, -1.48], ["Si", -2.22, -1.51, -1.48], ["Si", -0.2, 2.69, 1.47], ["Si", -0.2, 2.69, -1.47]]}, "notes": {"on all the methods": ["These values are for this defect alone, spread at random, with no clusters or precipitates. The higher concentrations may be far more than the crystal can dissolve.", "Spin–orbit coupling is left out.", "In r²SCAN, the added resistivity at 1e20 per cm³ changes by 1% without the finest mesh of wavevectors, by relaxation times, and by 24% if the second neighbours' own force constants come from the strain alone. So the change in the bonds reaches far, and some of it probably lies beyond the atoms that were moved.", "Our conductivity of pure β-Si3N4 is about twice the measured one in r²SCAN and HSE06, and 1.5 times in PBEsol. Li and others (1999) found 69 W/(m K) across c and 180 along it, in single grains of a ceramic, and Tatsumi, Togo and Tanaka (arXiv:1612.08480), who quote that, calculated nearly the same. We haven't explained the gap, though fresh force constants in PBEsol gave our own value again within 5%. So our conductivities, and the shares by which defects lower them, may be much too high.", "The pure crystal's own force constants and scattering rates were calculated once beforehand, in 600 core-hours, which the runs below leave out."]}, "run_times": ["r²SCAN relaxation in VASP (85 atoms): 312 s on 16 vCPUs (AMD EPYC).", "r²SCAN force constants in VASP (85 atoms): 1,001 s on 16 vCPUs (Intel Xeon).", "the change in the force constants, and the supercell's stability, 4 runs: 1 to 3 s each on 4 vCPUs (AMD EPYC, Intel Xeon).", "r²SCAN relaxation in VASP (211 atoms): 619 s on 32 vCPUs (Intel Xeon).", "r²SCAN force constants in VASP, 2 runs (211 atoms): 984 to 2,197 s each on 32 vCPUs (AMD EPYC, Intel Xeon).", "the T-matrix, and the Boltzmann equation in phono3py, 3 runs: 156 to 187 s each on 16 vCPUs (AMD EPYC, Intel Xeon).", "the scattering's phase shifts, for any resonances, 3 runs: 68 to 78 s each on 16 vCPUs (Intel Xeon).", "HSE06 relaxation in VASP (85 atoms): 1,493 s on 16 vCPUs (AMD EPYC).", "HSE06 force constants in VASP (85 atoms): 1,558 s on 16 vCPUs (AMD EPYC).", "PBEsol relaxation in VASP (85 atoms): 262 s on 16 vCPUs (AMD EPYC).", "PBEsol force constants in VASP (85 atoms): 437 s on 16 vCPUs (AMD EPYC)."]}